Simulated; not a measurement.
{"formula": "La3RuIn", "space_group": "P-1", "property": "plasma frequency and Fermi velocity", "method": {"name": "r²SCAN", "program": "The DFT code and BoltzTraP2 26.3.1", "known_error": "In our tests on 28 metals, its plasma frequencies missed the measured ones by 13% in the median and were mostly too high, most of all in the magnets Fe and FeSn, at 1.7 and 2.6 times the measured."}, "notes": ["BoltzTraP2 interpolated the bands from 2841 irreducible k-points. The sums over the Fermi surface are at 300 K, without spin–orbit coupling. The plasma frequency is Drude's, unscreened. All electrons are taken to have one mean free path λ, which isn't calculated. Correlations that make electrons heavier are left out.", "These are the figures of the magnetic order that is given, and can change much with that order."], "caution": "The crystal's structure or ground state is in some doubt; see the notes after the results.", "structure": {"cell": {"a": 6.127, "b": 6.858, "c": 7.308, "alpha": 73.94, "beta": 84.57, "gamma": 88.88}, "sites": [["La", "2i", 0.1534, 0.1644, 0.0679], ["La", "2i", 0.2774, 0.1555, 0.5566], ["La", "2i", 0.3128, 0.6254, 0.1957], ["Ru", "2i", 0.4299, 0.9089, 0.8461], ["In", "2i", 0.2209, 0.6235, 0.6845]], "relaxed_in": "r²SCAN", "starting_structure": "a calculated one from the Alexandria database"}, "values": {"plasma_frequency_eV": 2.13, "rms_fermi_velocity_1e5_m_per_s": 2.55, "resistivity_times_mean_free_path_1e-16_ohm_m2": 29.8, "lowest_plasma_frequency_eV": 1.75, "highest_plasma_frequency_eV": 2.39, "resistivity_times_mean_free_path_along_best_axis_1e-16_ohm_m2": 24.9, "resistivity_times_mean_free_path_along_worst_axis_1e-16_ohm_m2": 40.4, "spin_polarisation_of_current_percent": 12}, "ground_state": {"method": "r²SCAN", "program": "dft", "energy_above_hull_meV_per_atom": 62, "magnetic_order": "ferromagnetic", "kind_of_order_is_decided_in_this_method": false}, "notes_on_the_results": {"notes": ["The plasma frequency is 2.39 eV at 22° from [1−11], 2.21 at 17° from [11−1] and 1.75 at 18° from [011], with a root mean square of 2.13.", "The resistivity times λ is 24.9 × 10⁻¹⁶ Ω m² at 21° from [1−11], 28.0 at 18° from [11−1] and 40.4 at 19° from [011], with a harmonic mean of 29.8.", "The mean plasma frequency is 1.60 eV for the majority spin and 1.41 eV for the minority spin, which add in squares. In these sums the two spins have 0.43 and 0.35 states per eV and atom, with root-mean-square velocities of 2.57 and 2.52 × 10⁵ m/s. With one relaxation time, the current's spin polarisation is 12%, in favour of the majority spin.", "The remaining notes are on the crystal's structure and ground state.", "The crystal lies 62 meV per atom above another structure of this formula, one from OQMD in space group P6_3/mmc.", "The magnetic order is undecided, since no order with opposed spins was tried. DFT often gives a metal weak moments that the real one lacks, so this one's may not be real."]}, "run_times": {"this_property": ["r²SCAN single point with band energies, 11 runs (10 atoms, 315 k-points, spin-polarised): from 1.9 min (bands at 141 k-points) to 5.6 min (bands at 711 k-points) on 16 vCPUs (Intel Xeon), summing to 36 min.", "BoltzTraP2, band interpolation and Boltzmann transport, 4 runs (10 atoms, 13 bands): from 3 s (141 irreducible k-points) to 46 s (2,841 irreducible k-points) on 4 vCPUs (AMD EPYC), summing to 60 s.", "Together these used 9.6 vCPU-hours."]}}